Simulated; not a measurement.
{"formula": "Sc2NpO6", "space_group": "P4_2/mnm", "property": "magnetic ordering temperature, exchange couplings and magnons", "method": {"name": "r²SCAN+U (U = 1 eV on Np) fit to collinear orders' energies, with a classical Monte Carlo", "program": "The DFT code and UppASD 6.0.2", "known_error": "Our tests had too few crystals with such spins to give its error."}, "notes": ["These values belong to the calculated collinear order, which may well not be the real one, and another order would have others.", "The couplings are from the energies of collinear orders, with the relaxed crystal held. 10 runs were made, in cells of up to 36 atoms. The k-meshes have 24 to 75 points.", "The Curie–Weiss temperature is much rougher than an ordering temperature, and can have the wrong sign where couplings compete.", "With the same couplings, quantum spins S would have mean-field and Curie–Weiss temperatures (S + 1)/S times as large as these classical ones.", "With a U the couplings and magnons may still be too strong. Classical spins order too low, which can hide that in the temperature.", "The remaining notes are on the crystal's structure and ground state.", "The ground state's moments on neptunium are the spins alone, without the orbital moments that spin–orbit coupling brings. The real moments on neptunium, and their order, may be quite different, or they may vanish.", "With spin–orbit coupling a gap in r²SCAN+U is usually too narrow, so it needn't be nearer the real one than the gap without.", "r²SCAN+U can choose the wrong magnetic order, or give one to a crystal that really has none."], "caution": "Some of these results are doubtful; see the notes after them.", "structure": {"cell": {"a": 4.855, "c": 9.746}, "sites": [["Sc", "4e", 0, 0, 0.3354], ["Np", "2a", 0, 0, 0], ["O", "4f", 0.3038, 0.3038, 0], ["O", "8j", 0.3093, 0.3093, 0.3369]], "relaxed_in": "r²SCAN+U (U = 1 eV on Np)", "starting_structure": "a calculated one from the Alexandria database"}, "values": {"neel_temperature_K": null}, "ground_state": {"method": "r²SCAN+U", "program": "dft", "energy_above_hull_meV_per_atom": 0, "magnetic_order": "antiferromagnetic"}, "notes_on_the_results": {"notes": ["Because of the f moments of Np, none of the figures below is given as a value.", "They are fitted to E = −Σ J e·e over pairs of unit vectors, so a positive J favours parallel spins. There are 3 couplings, out to 6.9 Å, which take in those of longer bonds. The fit has no separate term for one bond within that reach, at 6.87 Å, so its coupling is either missing or taken in by others. The fit misses the energies by 0.00 meV per spin, where those energies span 1.2 meV per spin. The spins are Np 1.0 μB, by the orders' net moments. Spin–orbit coupling is left out, and the functional describes the f moments of Np badly, so what follows may be far from the truth.", "The chief couplings in meV, each with the first atom's number of such neighbours and how their spins lie: Np–Np −0.02 (4 at 4.86 Å, half opposed), +0.07 (8 at 5.96 Å, half opposed), −0.43 (2 at 6.87 Å, opposed).", "All of one atom's couplings add up to: Np +0.86 meV. In such a sum each counts as positive where it favours this order. In the model, parallel spins lie 0.61 meV per spin above this order, with the structure held.", "Cooled in UppASD, the model ends in a spiral or canted state, 0.02 meV per spin below this order. That gain is 4.9% of the cooled state's energy. In that state the Np–Np pairs at 5.96 Å that are opposed in this order have a mean cosine of +0.16, and the Np–Np pairs at 5.96 Å that are parallel in this order have a mean cosine of +0.16.", "In a classical Monte Carlo (UppASD) the cooled state orders at 0.69 K, against 3.5 K in mean field. That state isn't the collinear order that was calculated. Many other orders have almost the same energy, and the order in which the simulated sample began may only be frozen in, so the Monte Carlo's figure is an upper bound. The Curie–Weiss temperature is −1.4 K for these classical spins.", "The remaining notes are on the crystal's structure and ground state.", "The ground state's band edges weren't searched for again with spin–orbit coupling, so its gap with that may be too wide."]}, "run_times": {"this_property": ["r²SCAN+U single point, 6 runs (36 atoms, spin-polarised): from 17 s (24 k-points) to 64 s (36 k-points) on 16 vCPUs, summing to 3.8 min.", "r²SCAN+U single point, 4 runs (spin-polarised): from 61 s (18 atoms, 75 k-points) to 3.0 min (36 atoms, 32 k-points) on 4 vCPUs (Intel Xeon), summing to 7.7 min.", "UppASD, classical Heisenberg Monte Carlo temperature scan with the model's ground state (4 spins and 28 couplings per cell, supercells of some thousands of spins): 26 s on 16 vCPUs (AMD EPYC).", "Together these used 98 vCPU-minutes."]}}